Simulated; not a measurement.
{"formula": "MgHg2CdTe4", "space_group": "I-42m", "property": "piezoelectric response", "method": {"name": "r²SCAN+rVV10, from the Berry phases and stresses of strained cells, the Born charges and the vibrations at Γ, at 0 K, with the response to a field in r²SCAN", "program": "dft", "known_error": "In our tests of r²SCAN on three crystals like wurtzite, d₃₃ was 2 to 20% from the measured one, and a soft crystal's coefficients, or those whose electrons' and atoms' parts largely cancel, can be much further off."}, "notes": ["The coefficients are the independent ones of one domain, in Voigt's notation, with x along a and y in the plane of a and b. e is for a held strain, and d for a free crystal.", "The remaining notes are on the crystal's structure and ground state.", "The ground state's two gaps alone don't show whether spin–orbit coupling has inverted the bands.", "Without spin–orbit coupling, a narrow gap in r²SCAN+rVV10 of a compound of Sb, Te, Hg or Tl can be too wide as well as too narrow.", "With spin–orbit coupling a gap in r²SCAN+rVV10 is usually too narrow, unless the bands are inverted, so it needn't be nearer the real one than the gap without."], "caution": "Some of these results are doubtful; see the notes after them.", "structure": {"cell": {"a": 6.513, "c": 12.954}, "sites": [["Mg", "2a", 0, 0, 0], ["Hg", "4d", 0, 0.5, 0.25], ["Cd", "2b", 0, 0, 0.5], ["Te", "8i", 0.2475, 0.2475, 0.1231]], "relaxed_in": "r²SCAN+rVV10", "starting_structure": "a calculated one from the Alexandria database"}, "values": {"largest_longitudinal_e_C_per_m2": 0.12, "largest_longitudinal_d_pC_per_N": 3.1, "largest_shear_d_pC_per_N": 6.5, "size_of_hydrostatic_d_pC_per_N": 0.0, "largest_longitudinal_g_mV_m_per_N": 23.5, "largest_thickness_coupling_k2_percent": 0.2, "largest_shear_thickness_coupling_k2_percent": 0.5, "largest_clamped_film_e31f_C_per_m2": 0.13, "largest_harvesting_figure_GPa": 0.1, "e_C_per_m2": {"e14": 0.09, "e36": 0.13}, "d_pC_per_N": {"d14": 4.7, "d36": 6.5}, "elastic_constants_GPa": {"C11": 52.2, "C12": 37.2, "C13": 36.7, "C33": 51.2, "C44": 18.9, "C66": 19.2}}, "ground_state": {"method": "r²SCAN+rVV10", "program": "dft", "energy_above_hull_meV_per_atom": 11, "magnetic_order": "none"}, "notes_on_the_results": {"notes": ["The longitudinal e is largest in size along (x, y, z) = (0.58, 0.58, 0.58), at +0.12 C/m². Of that, −0.80 comes from the electrons with the atoms held, and +0.92 from the atoms' shifts.", "A plate's most nearly longitudinal thickness vibration has a coupling k² of up to 0.2%, with the plate's normal along (x, y, z) = (0.56, 0.56, 0.60). Along it, the static permittivity with the cell held is 14.7, and the stiffness against stretching is 67 GPa. A shear thickness vibration's k² is up to 0.5%, with the normal along (x, y, z) = (0.69, 0.00, 0.73). Its motion is along (x, y, z) = (0.00, 1.00, 0.00), with an e of 0.11 C/m² in size and a stiffness at zero field of 19.1 GPa. The static permittivity along that normal is 14.2.", "In a film that its substrate holds in the plane, the transverse coefficient e₃₁,f, which is the charge on its faces for a stretch in the plane, is up to 0.13 C/m² in size, with the film's normal along c. With that normal, e₃₁,f is −0.13 C/m² for a stretch along (x, y, z) = (0.71, −0.71, 0.00), against +0.13 for one across that. Of the −0.13, +0.68 comes from the electrons with the atoms held, and −0.81 from the atoms' shifts, to which the vibration at 102 cm⁻¹ (60% Hg and 36% Te, by kinetic energy) gives −0.43. The harvesting figure e₃₁,f²/ε is up to 0.1 GPa, with the normal along c, where the film's relative permittivity is 13.0.", "In size, the largest longitudinal d is 3.1 pC/N, along (x, y, z) = (0.58, 0.58, 0.58). The largest voltage coefficient g of a plate with electrodes on its faces, which is d over the free crystal's permittivity, both along its normal, is 23.5 mV m/N, along (x, y, z) = (0.56, 0.56, 0.60). The largest shear coefficient of any cut is 6.5 pC/N in size, with the field along c, and the shear in the plane normal to the field. The crystal isn't polar, so an equal pressure on all sides gives no polarisation.", "The electrons' and the atoms' parts largely cancel, so e and the figures that follow from it are rough.", "Spin–orbit coupling may invert the bands, and these values, which leave it out, could then be far off."]}, "run_times": {"this_property": ["r²SCAN+rVV10 finite-difference Γ-point phonons with their ground state (8 atoms, 147 k-points): 59 s on 16 vCPUs (AMD EPYC).", "r²SCAN DFPT permittivity and Born charges with their ground state (8 atoms, 147 k-points, 147-point k-mesh for the density and further k-points of its own for the field's response): 44 s on 16 vCPUs (AMD EPYC).", "r²SCAN+rVV10 single point with Berry-phase polarisation (8 atoms, 7×7×7 k-mesh): 67 s on 4 vCPUs (AMD EPYC).", "r²SCAN+rVV10 single point with Berry-phase polarisation, 4 runs (8 atoms, 7×7×7 k-mesh): 64 to 78 s each on 16 vCPUs (AMD EPYC), summing to 4.6 min.", "Together these used 1.8 vCPU-hours."]}}